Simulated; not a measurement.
{"series": "On ScF₃(100) at its fivefold site, one Sc atom takes one OH after another", "what_changes": "their number", "about": "These values are gathered from the members' own records, and the series may have further members that aren't given here. A pair of members is compared in the methods that have both. The methods disagree on it if two put it in opposite orders, each by more than any stated margin, and it's otherwise too close to tell if one is within that margin. Signs are counted likewise. A percentage is null where the mean size is within the margin. Agreement between methods doesn't show that they're right.", "quantities": [{"quantity": "the energy to take up the last ligand from its acid, in eV", "methods_and_checks": ["A model of a step in thermal atomic layer etching. Materials and reagents are varied systematically, so this pair needn't be a known or workable etch. Each value is the energy of its equation's right side less the left, so a large positive one is a very unfavourable step. What isn't in square brackets is a gas. Each gas is the one written molecule, though some would condense or form dimers, as those of Al and Ga do strongly. Plane-wave PAW DFT, with no zero-point terms. Learned potentials proposed the structures, r²SCAN+rVV10 converged them, and any other method is a single point on those. RPBE has no dispersion term, so can put a state that dispersion binds, as it does a large adsorbed molecule, far too high. This sort missed our check against the temperatures at which chlorosilanes and TiCl₄ begin to etch fluoride powders, which tests only an order. Over 17 cases, the energy of an atom's whole removal from one flat face in r²SCAN+rVV10 put 28 of 38 like pairs (74%) in the measured order, where the mark was 75% and chance gives 50%. Those cases rest on seven slabs, and no other ligand or sort of surface was tested. With two or more ligands on the atom, one search alone can miss a far lower form. "], "members": [{"member": "1", "note": "[surface] + H₂O → [Sc with 1 OH] + HF. Its own record lists a doubt.", "r²SCAN+rVV10": 0.45, "HSE06-D3(BJ)": 0.53, "rev-vdW-DF2": 0.47, "RPBE": 0.65, "ωB97M-V": 0.36}, {"member": "2", "note": "[Sc with 1 OH] + H₂O → [Sc with 2 OH] + HF. With 2 OH, 1 OH lies under the surface, and no way there was calculated. So that state's energy isn't that of binding on top. Its own record lists a doubt.", "r²SCAN+rVV10": 0.5, "HSE06-D3(BJ)": 0.48, "rev-vdW-DF2": 0.49, "RPBE": 0.66, "ωB97M-V": 0.52}, {"member": "3", "note": "[Sc with 2 OH] + H₂O → [Sc with 3 OH] + HF. With 2 OH, 1 OH lies under the surface, and no way there was calculated. So that state's energy isn't that of binding on top. With 3 OH, 1 OH lies under the surface, and no way there was calculated. So that state's energy isn't that of binding on top. Its own record lists a doubt.", "r²SCAN+rVV10": 0.6, "HSE06-D3(BJ)": 0.58, "rev-vdW-DF2": 0.58, "RPBE": 0.67, "ωB97M-V": 0.6}], "agreement": {"margin": 0.03, "all methods but RPBE": {"on_each_member's_sign": {"agree": 3, "disagree": 0}, "on_each_pair's_order": {"agree": 2, "disagree": 1}}, "all methods": {"on_each_member's_sign": {"agree": 3, "disagree": 0}, "on_each_pair's_order": {"agree": 0, "disagree": 1, "too_close_to_tell": 2}}, "HSE06-D3(BJ) against r²SCAN+rVV10": {"on_each_member's_sign": {"agree": 3, "disagree": 0}, "on_each_pair's_order": {"agree": 2, "disagree": 1}, "mean_difference": 0.0133, "mean_absolute_difference_as_percent_of_the_mean_size": 7.7, "mean_absolute_difference_in_changes_between_members_as_percent_of_their_mean_size": 66.7}, "rev-vdW-DF2 against r²SCAN+rVV10": {"on_each_member's_sign": {"agree": 3, "disagree": 0}, "on_each_pair's_order": {"agree": 2, "disagree": 0, "too_close_to_tell": 1}, "mean_difference": -0.00333, "mean_absolute_difference_as_percent_of_the_mean_size": 3.2, "mean_absolute_difference_in_changes_between_members_as_percent_of_their_mean_size": 26.7}, "ωB97M-V against r²SCAN+rVV10": {"on_each_member's_sign": {"agree": 3, "disagree": 0}, "on_each_pair's_order": {"agree": 3, "disagree": 0}, "mean_difference": -0.0233, "mean_absolute_difference_as_percent_of_the_mean_size": 7.1, "mean_absolute_difference_in_changes_between_members_as_percent_of_their_mean_size": 73.3}, "RPBE against r²SCAN+rVV10": {"on_each_member's_sign": {"agree": 3, "disagree": 0}, "on_each_pair's_order": {"agree": 0, "disagree": 0, "too_close_to_tell": 3}, "mean_difference": 0.143, "mean_absolute_difference_as_percent_of_the_mean_size": 27.7, "mean_absolute_difference_in_changes_between_members_as_percent_of_their_mean_size": 86.7}}}, {"quantity": "the energy for the atom to leave with its ligands, in eV", "methods_and_checks": ["A model of a step in thermal atomic layer etching. Materials and reagents are varied systematically, so this pair needn't be a known or workable etch. Each value is the energy of its equation's right side less the left, so a large positive one is a very unfavourable step. What isn't in square brackets is a gas. Each gas is the one written molecule, though some would condense or form dimers, as those of Al and Ga do strongly. Plane-wave PAW DFT, with no zero-point terms. Learned potentials proposed the structures, r²SCAN+rVV10 converged them, and any other method is a single point on those. RPBE has no dispersion term, so can put a state that dispersion binds, as it does a large adsorbed molecule, far too high. This sort missed our check against the temperatures at which chlorosilanes and TiCl₄ begin to etch fluoride powders, which tests only an order. Over 17 cases, the energy of an atom's whole removal from one flat face in r²SCAN+rVV10 put 28 of 38 like pairs (74%) in the measured order, where the mark was 75% and chance gives 50%. Those cases rest on seven slabs, and no other ligand or sort of surface was tested. With two or more ligands on the atom, one search alone can miss a far lower form. "], "members": [{"member": "1", "note": "[Sc with 1 OH] → [vacancy] + ScF₂(OH). In r²SCAN+rVV10 the vacancy can heal by 0.5 eV. Its own record lists a doubt.", "r²SCAN+rVV10": 5.19, "HSE06-D3(BJ)": 5.56, "rev-vdW-DF2": 4.89, "RPBE": 4.54, "ωB97M-V": 5.28}, {"member": "2", "note": "[Sc with 2 OH] → [vacancy] + ScF(OH)₂. With 2 OH, 1 OH lies under the surface, and no way there was calculated. So that state's energy isn't that of binding on top. In r²SCAN+rVV10 the vacancy can heal by 0.5 eV. Its own record lists a doubt.", "r²SCAN+rVV10": 5.32, "HSE06-D3(BJ)": 5.68, "rev-vdW-DF2": 5.02, "RPBE": 4.53, "ωB97M-V": 5.35}, {"member": "3", "note": "[Sc with 3 OH] → [vacancy] + Sc(OH)₃. With 3 OH, 1 OH lies under the surface, and no way there was calculated. So that state's energy isn't that of binding on top. In r²SCAN+rVV10 the vacancy can heal by 0.5 eV. Its own record lists a doubt.", "r²SCAN+rVV10": 5.39, "HSE06-D3(BJ)": 5.74, "rev-vdW-DF2": 5.09, "RPBE": 4.57, "ωB97M-V": 5.39}], "agreement": {"margin": 0.03, "all methods but RPBE": {"on_each_member's_sign": {"agree": 3, "disagree": 0}, "on_each_pair's_order": {"agree": 3, "disagree": 0}}, "all methods": {"on_each_member's_sign": {"agree": 3, "disagree": 0}, "on_each_pair's_order": {"agree": 1, "disagree": 0, "too_close_to_tell": 2}}, "HSE06-D3(BJ) against r²SCAN+rVV10": {"on_each_member's_sign": {"agree": 3, "disagree": 0}, "on_each_pair's_order": {"agree": 3, "disagree": 0}, "mean_difference": 0.36, "mean_absolute_difference_as_percent_of_the_mean_size": 6.8, "mean_absolute_difference_in_changes_between_members_as_percent_of_their_mean_size": 10.0}, "rev-vdW-DF2 against r²SCAN+rVV10": {"on_each_member's_sign": {"agree": 3, "disagree": 0}, "on_each_pair's_order": {"agree": 3, "disagree": 0}, "mean_difference": -0.3, "mean_absolute_difference_as_percent_of_the_mean_size": 5.7, "mean_absolute_difference_in_changes_between_members_as_percent_of_their_mean_size": 0.0}, "ωB97M-V against r²SCAN+rVV10": {"on_each_member's_sign": {"agree": 3, "disagree": 0}, "on_each_pair's_order": {"agree": 3, "disagree": 0}, "mean_difference": 0.04, "mean_absolute_difference_as_percent_of_the_mean_size": 0.8, "mean_absolute_difference_in_changes_between_members_as_percent_of_their_mean_size": 45.0}, "RPBE against r²SCAN+rVV10": {"on_each_member's_sign": {"agree": 3, "disagree": 0}, "on_each_pair's_order": {"agree": 1, "disagree": 0, "too_close_to_tell": 2}, "mean_difference": -0.753, "mean_absolute_difference_as_percent_of_the_mean_size": 14.2, "mean_absolute_difference_in_changes_between_members_as_percent_of_their_mean_size": 85.0}}}, {"quantity": "the energy of the whole removal from this site, in eV", "methods_and_checks": ["A model of a step in thermal atomic layer etching. Materials and reagents are varied systematically, so this pair needn't be a known or workable etch. Each value is the energy of its equation's right side less the left, so a large positive one is a very unfavourable step. What isn't in square brackets is a gas. Each gas is the one written molecule, though some would condense or form dimers, as those of Al and Ga do strongly. Plane-wave PAW DFT, with no zero-point terms. Learned potentials proposed the structures, r²SCAN+rVV10 converged them, and any other method is a single point on those. RPBE has no dispersion term, so can put a state that dispersion binds, as it does a large adsorbed molecule, far too high. This sort missed our check against the temperatures at which chlorosilanes and TiCl₄ begin to etch fluoride powders, which tests only an order. Over 17 cases, the energy of an atom's whole removal from one flat face in r²SCAN+rVV10 put 28 of 38 like pairs (74%) in the measured order, where the mark was 75% and chance gives 50%. Those cases rest on seven slabs, and no other ligand or sort of surface was tested. With two or more ligands on the atom, one search alone can miss a far lower form. "], "members": [{"member": "1", "note": "[surface] + H₂O → [vacancy] + ScF₂(OH) + HF. In r²SCAN+rVV10 the vacancy can heal by 0.5 eV. Its own record lists a doubt.", "r²SCAN+rVV10": 5.64, "HSE06-D3(BJ)": 6.09, "rev-vdW-DF2": 5.36, "RPBE": 5.19, "ωB97M-V": 5.65}, {"member": "2", "note": "[surface] + 2 H₂O → [vacancy] + ScF(OH)₂ + 2 HF. In r²SCAN+rVV10 the vacancy can heal by 0.5 eV. Its own record lists a doubt.", "r²SCAN+rVV10": 6.27, "HSE06-D3(BJ)": 6.69, "rev-vdW-DF2": 5.97, "RPBE": 5.85, "ωB97M-V": 6.24}, {"member": "3", "note": "[surface] + 3 H₂O → [vacancy] + Sc(OH)₃ + 3 HF. In r²SCAN+rVV10 the vacancy can heal by 0.5 eV. Its own record lists a doubt.", "r²SCAN+rVV10": 6.95, "HSE06-D3(BJ)": 7.34, "rev-vdW-DF2": 6.63, "RPBE": 6.55, "ωB97M-V": 6.87}], "agreement": {"margin": 0.03, "all methods but RPBE": {"on_each_member's_sign": {"agree": 3, "disagree": 0}, "on_each_pair's_order": {"agree": 3, "disagree": 0}}, "all methods": {"on_each_member's_sign": {"agree": 3, "disagree": 0}, "on_each_pair's_order": {"agree": 3, "disagree": 0}}, "HSE06-D3(BJ) against r²SCAN+rVV10": {"on_each_member's_sign": {"agree": 3, "disagree": 0}, "on_each_pair's_order": {"agree": 3, "disagree": 0}, "mean_difference": 0.42, "mean_absolute_difference_as_percent_of_the_mean_size": 6.7, "mean_absolute_difference_in_changes_between_members_as_percent_of_their_mean_size": 4.6}, "rev-vdW-DF2 against r²SCAN+rVV10": {"on_each_member's_sign": {"agree": 3, "disagree": 0}, "on_each_pair's_order": {"agree": 3, "disagree": 0}, "mean_difference": -0.3, "mean_absolute_difference_as_percent_of_the_mean_size": 4.8, "mean_absolute_difference_in_changes_between_members_as_percent_of_their_mean_size": 3.1}, "ωB97M-V against r²SCAN+rVV10": {"on_each_member's_sign": {"agree": 3, "disagree": 0}, "on_each_pair's_order": {"agree": 3, "disagree": 0}, "mean_difference": -0.0333, "mean_absolute_difference_as_percent_of_the_mean_size": 0.6, "mean_absolute_difference_in_changes_between_members_as_percent_of_their_mean_size": 6.9}, "RPBE against r²SCAN+rVV10": {"on_each_member's_sign": {"agree": 3, "disagree": 0}, "on_each_pair's_order": {"agree": 3, "disagree": 0}, "mean_difference": -0.423, "mean_absolute_difference_as_percent_of_the_mean_size": 6.7, "mean_absolute_difference_in_changes_between_members_as_percent_of_their_mean_size": 3.8}}}, {"quantity": "the energy of the whole removal from the bulk crystal, in eV", "methods_and_checks": ["A model of a step in thermal atomic layer etching. Materials and reagents are varied systematically, so this pair needn't be a known or workable etch. Each value is the energy of its equation's right side less the left, so a large positive one is a very unfavourable step. What isn't in square brackets is a gas. Each gas is the one written molecule, though some would condense or form dimers, as those of Al and Ga do strongly. Plane-wave PAW DFT, with no zero-point terms. Learned potentials proposed the structures, r²SCAN+rVV10 converged them, and any other method is a single point on those. RPBE has no dispersion term, so can put a state that dispersion binds, as it does a large adsorbed molecule, far too high. This sort missed our check against the temperatures at which chlorosilanes and TiCl₄ begin to etch fluoride powders, which tests only an order. Over 17 cases, the energy of an atom's whole removal from one flat face in r²SCAN+rVV10 put 28 of 38 like pairs (74%) in the measured order, where the mark was 75% and chance gives 50%. Those cases rest on seven slabs, and no other ligand or sort of surface was tested. With two or more ligands on the atom, one search alone can miss a far lower form. "], "members": [{"member": "1", "note": "[Sc's share of the crystal] + H₂O → ScF₂(OH) + HF. Its own record lists a doubt.", "r²SCAN+rVV10": 4.36, "HSE06-D3(BJ)": 4.26, "rev-vdW-DF2": 3.85, "RPBE": 3.1, "ωB97M-V": 4.34}, {"member": "2", "note": "[Sc's share of the crystal] + 2 H₂O → ScF(OH)₂ + 2 HF. Its own record lists a doubt.", "r²SCAN+rVV10": 5.0, "HSE06-D3(BJ)": 4.86, "rev-vdW-DF2": 4.46, "RPBE": 3.76, "ωB97M-V": 4.93}, {"member": "3", "note": "[Sc's share of the crystal] + 3 H₂O → Sc(OH)₃ + 3 HF. Its own record lists a doubt.", "r²SCAN+rVV10": 5.67, "HSE06-D3(BJ)": 5.51, "rev-vdW-DF2": 5.12, "RPBE": 4.46, "ωB97M-V": 5.57}], "agreement": {"margin": 0.03, "all methods but RPBE": {"on_each_member's_sign": {"agree": 3, "disagree": 0}, "on_each_pair's_order": {"agree": 3, "disagree": 0}}, "all methods": {"on_each_member's_sign": {"agree": 3, "disagree": 0}, "on_each_pair's_order": {"agree": 3, "disagree": 0}}, "HSE06-D3(BJ) against r²SCAN+rVV10": {"on_each_member's_sign": {"agree": 3, "disagree": 0}, "on_each_pair's_order": {"agree": 3, "disagree": 0}, "mean_difference": -0.133, "mean_absolute_difference_as_percent_of_the_mean_size": 2.7, "mean_absolute_difference_in_changes_between_members_as_percent_of_their_mean_size": 4.6}, "rev-vdW-DF2 against r²SCAN+rVV10": {"on_each_member's_sign": {"agree": 3, "disagree": 0}, "on_each_pair's_order": {"agree": 3, "disagree": 0}, "mean_difference": -0.533, "mean_absolute_difference_as_percent_of_the_mean_size": 10.6, "mean_absolute_difference_in_changes_between_members_as_percent_of_their_mean_size": 3.1}, "ωB97M-V against r²SCAN+rVV10": {"on_each_member's_sign": {"agree": 3, "disagree": 0}, "on_each_pair's_order": {"agree": 3, "disagree": 0}, "mean_difference": -0.0633, "mean_absolute_difference_as_percent_of_the_mean_size": 1.3, "mean_absolute_difference_in_changes_between_members_as_percent_of_their_mean_size": 6.1}, "RPBE against r²SCAN+rVV10": {"on_each_member's_sign": {"agree": 3, "disagree": 0}, "on_each_pair's_order": {"agree": 3, "disagree": 0}, "mean_difference": -1.24, "mean_absolute_difference_as_percent_of_the_mean_size": 24.7, "mean_absolute_difference_in_changes_between_members_as_percent_of_their_mean_size": 3.8}}}]}